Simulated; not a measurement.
{"formula": "ZnSn2O5", "space_group": "Cmcm", "property": "effective masses", "method": {"name": "r²SCAN without spin–orbit coupling or phonons, as the bare bands' conductivity masses, averaged over each edge's carriers at 300 K", "program": "The DFT code and BoltzTraP2 26.3.1"}, "notes": ["A carrier's mass is the harmonic mean over directions.", "The distance to the next band is the least at one k-point, among the states within 0.1 eV of the edge.", "Coordinates of k are in the reciprocal axes of the conventional cell.", "The remaining notes are on the crystal's structure and ground state.", "The gap of an oxide of Zn, Cd, In or tetravalent Sn in r²SCAN is often half the real one."], "caution": "Some of these results are doubtful; see the notes after them.", "structure": {"cell": {"a": 3.937, "b": 10.326, "c": 10.28}, "sites": [["Zn", "4c", 0, 0.1823, 0.25], ["Sn", "8f", 0, 0.1368, 0.567], ["O", "4c", 0, 0.7752, 0.25], ["O", "8f", 0, 0.0513, 0.1135], ["O", "8f", 0, 0.3076, 0.06]], "relaxed_in": "r²SCAN", "starting_structure": "a calculated one from the Alexandria database"}, "values": {"electron_mass_mₑ": 0.26, "electron_masses_by_direction_mₑ": {"along c": 0.24, "along a": 0.26, "along b": 0.26}, "electron_density_of_states_mass_mₑ": 0.25, "effective_density_of_conduction_states_at_300_K_per_cm3": 3.1e+18, "conduction_bottom_at": "Γ", "distance_to_the_next_conduction_band_eV": 2.24, "hole_mass_mₑ": 1.3, "hole_masses_by_direction_mₑ": {"along c": 0.48, "along b": 6.4, "along a": 36}, "hole_density_of_states_mass_mₑ": 5.6, "effective_density_of_valence_states_at_300_K_per_cm3": 3.3e+20, "valence_top_at": "near k = (0.2, 1, 0)", "distance_to_the_next_valence_band_eV": 0.58}, "ground_state": {"method": "r²SCAN", "program": "dft", "energy_above_hull_meV_per_atom": 85, "magnetic_order": "none"}, "notes_on_the_results": {"notes": ["The gap of these bands, 1.63 eV, is well under HSE06's with spin–orbit coupling, 2.75, so a light band's mass is probably too light."], "on_the_method": {"known_error": "These bands' gap is far from HSE06's, which our tests don't cover, and a light band's mass can then be off by a factor of two or more."}}, "run_times": {"this_property": ["r²SCAN single point with band energies, 5 runs (16 atoms, 48 k-points): from 7 s (bands at 66 k-points) to 15 s (bands at 320 k-points) on 16 vCPUs (AMD EPYC), summing to 58 s.", "r²SCAN single point with band energies, 2 runs (16 atoms, 48 k-points): 8 s (bands at 1 k-point) and 13 s (bands at 59 k-points) on 4 vCPUs (AMD EPYC).", "BoltzTraP2, band interpolation and Boltzmann transport (16 atoms, 2 bands, 621 irreducible k-points): 27 s on 4 vCPUs (AMD EPYC).", "Together these used 19 vCPU-minutes."]}}